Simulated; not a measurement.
{"formula": "Li3TaO4", "space_group": "P2/c", "property": "Bader charges", "method": {"name": "r²SCAN, with Bader's analysis of the density", "program": "our DFT code", "known_error": "In our tests on over 100 crystals, our DFT code's and VASP's mean charges of an element differed by 0.01 e in the median, and by about 0.3 e at most, in perchlorates, where our DFT code's match a calculation with all the electrons."}, "notes": ["A Bader charge is not an oxidation state: in a salt it's usually smaller, and in an alloy it also counts how the atoms share the space.", "Our own script averages the atoms' charges, and gives any maximum of the density on a bond between two like atoms of a non-metal or metalloid to those atoms.", "The values leave out spin–orbit coupling.", "The remaining notes are on the crystal's structure and ground state.", "A crystal with this formula and space group has been made, but this one began from another, predicted structure, and needn't have the same arrangement of atoms.", "In a wide-gap oxide of Ti, V, Nb, Ta, Mo or W, the gap in r²SCAN is typically 0 to 15% below the measured edge of absorption, by our tests."], "structure": {"cell": {"a": 5.106, "b": 6.03, "c": 5.107, "beta": 108.66}, "sites": [["Li", "2e", 0, 0.082, 0.25], ["Li", "2e", 0, 0.6318, 0.25], ["Li", "2f", 0.5, 0.8753, 0.25], ["Ta", "2f", 0.5, 0.3444, 0.25], ["O", "4g", 0.2569, 0.1366, 0.019], ["O", "4g", 0.276, 0.3921, 0.4997]], "relaxed_in": "r²SCAN", "starting_structure": "a calculated one from the Open Quantum Materials Database"}, "values": {"mean_charges_e": {"Li": 0.9, "Ta": 2.93, "O": -1.41}, "mean_basin_volumes_Å3": {"Li": 3.0, "Ta": 8.9, "O": 14.2}}, "ground_state": {"method": "r²SCAN", "program": "our DFT code", "energy_above_hull_meV_per_atom": 0, "magnetic_order": "none"}, "run_times": {"this_property": ["Our DFT code, r²SCAN single point with Bader charges (16 atoms, 280 k-points): 6 s on 16 vCPUs (AMD EPYC)."]}}